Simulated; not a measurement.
{"formula": "Sc6MoO12", "space_group": "R-3", "property": "point defect", "of": {"defect": "F on O's site", "site": ["O", "18f", 0.0251, 0.185, 0.8798]}, "method": {"name": "r²SCAN supercell at one k-point, searched from several starting structures in PBEsol, corrected for its size, and set against HSE06's band edges", "program": "VASP 6.6.1, with our DFT code for the band edges and the permittivity, and pydefect 0.10.1 for the correction"}, "notes": ["Charges from +1 to −1 were calculated, in a supercell of 114 atoms whose images lie 11.0 Å apart. There, at one mean-value k-point, away from Γ, VASP relaxed eleven defect structures with PBEsol, and then, with r²SCAN, the best at each charge that the defect held. A relaxation stops, often at its first step in the second functional, once it is predicted to gain under 4 meV more in the first or 8 meV in the second, and that gain is counted. One that runs out of steps may have up to 50 meV left. The size correction (after Kumagai and Oba) uses a static permittivity of 26 to 48 by axis. Of two sites it is on the one that is lowest at a charge of +1, by 0.07 eV in PBEsol. Its other charges were started only there, and on another site its levels may differ.", "Only the nearest neighbours are listed, so longer bonds may be left out. In such a compound of Mo, HSE06's gap may be too wide as well as too narrow, and the levels' depths err with it. The edges' error also passes into the formation energies of charged states, and of those with a shallow or localised carrier.", "The remaining notes are on the crystal's structure and ground state.", "The gap in r²SCAN is typically 20 to 30% too narrow, by our tests."], "caution": "Some of these results are doubtful; see the notes after them.", "values": {"host_band_gap_eV": 3.8, "stable_charges": [1], "further_charges_may_be_stable": true, "transition_levels": [], "formation_energy_with_fermi_level_at_valence_band_top_eV": {"+1": -2.76}, "formation_energy_with_fermi_level_in_mid_gap_eV": -0.86, "growth_for_these_energies": {"favours_the_defect": "most", "chemical_potentials_from_elements_at_0_K_eV": {"F": -3.76, "O": -2.35}, "in_equilibrium_with": ["the phases into which the crystal would decompose, in its place", "solid Sc₂O₃ from the Materials Project", "solid Sc₂Mo₃O₁₂ from the Materials Project", "solid MoO₂ from the Materials Project", "solid ScOF from the Materials Project"]}}, "structure": {"cell": {"a": 9.228, "c": 8.729}, "sites": [["Sc", "18f", 0.0336, 0.2504, 0.6391], ["Mo", "3a", 0, 0, 0], ["O", "18f", 0.0251, 0.185, 0.8798], ["O", "18f", 0.0245, 0.217, 0.3946]], "relaxed_in": "r²SCAN", "starting_structure": "a calculated one from the Alexandria database"}, "ground_state": {"method": "r²SCAN", "program": "our DFT code", "energy_above_hull_meV_per_atom": 9, "magnetic_order": "none"}, "notes_on_the_results": {"notes": ["Aligned by the mean electrostatic potential, HSE06's valence-band top lies 0.66 eV below r²SCAN's, and its conduction-band bottom 0.33 eV above r²SCAN's, whose gap is 2.81 eV with the supercell's settings. Unless it is said below, a deep level stays put while those edges move, so its depth changes by that edge's shift.", "It isn't known whether the defect can turn negative.", "At a charge of +1, it has 2 Sc at 2.20 to 2.24 Å, 1 Mo at 2.22 Å and 3 O at 2.61 Å, where O had 1 Mo at 1.92 Å, 2 Sc at 2.18 to 2.21 Å and 3 O at 2.64 to 2.67 Å. At a charge of 0 the defect has the localised electron. 69% of its orbital is on one Mo. The Mo's 5 bonds to O, of 1.78 to 1.90 Å, lengthen by between 0.04 and 0.08 Å, and its bond to F, of 2.22 Å, shortens by 0.02 Å.", "These energies put the crystal 9 meV per atom above its competing phases of other formulas, which is within the functional's error, so it is taken as level with them, which narrows the chemical potentials' range or fixes them.", "The following capture's numbers are only for information, and aren't settled, since the energy of one of its two charges isn't. At a charge of 0 the defect can capture a hole from the valence-band top, which frees 2.94 eV. The atoms then move, by 1.7 amu^½ Å in mass-weighted distance, and give 0.89 eV to phonons, so the emission peaks at 2.05 eV. Of that relaxation, 0.29 eV is the correction for the cell's size, mostly for the ions' polarisation beyond it. The motion and its forces are only those within the cell. By the forces that set off that motion, the phonons' mean energy is 76 meV, and so the Huang–Rhys factor is 12. That makes the band 0.61 eV wide at half its height in the cold, and 0.65 eV at 300 K. The two states' parabolas cross 1.2 eV up, which is the classical barrier to capture without light. Any error in HSE06's gap passes into these energies.", "At a charge of −1 the extra electrons spread widely from each of the search's usual starting structures that settled in PBEsol, whose conduction band lies too low. So four distorted starting structures were relaxed again at a k-point where that band lies 0.07 eV higher. None gave a settled structure with those electrons localised in the gap. A DX centre isn't ruled out.", "An electron traps itself beside it by 0.86 eV, and in the perfect crystal by 0.73 eV, so the defect hardly binds it, and the energy and levels at a charge of 0 aren't counted.", "These numbers aren't settled, and are only for information. With the Fermi level at the valence-band top, the formation energy came out at 0.18 eV at a charge of 0. A localised carrier's energy is from an orbital of the distorted cell without it, and moves with its band edge from r²SCAN to HSE06. Counted from the valence-band top, the runs put the level (+1/0) at 2.94 eV.", "F₂ and O₂ are taken as no richer than at 1000 K and 1 bar, and all else is at 0 K. With the Fermi level less than 2.76 eV above the valence-band top its energy is below zero, so it would form until it had pushed the Fermi level back. The supercell's shape and volume were held, and the strain around this F reaches its images, so the formation energies may be too high or too low."], "on_the_method": {"known_error": "Twenty donors' levels were 0.15 eV from measured ones on average, but the seven deeper than 0.1 eV were 0.4 off and the worst 1.4; formation energies were 0.5 eV off for Schottky and Frenkel pairs, nearly all in halides, and a like calculation of neutral oxygen vacancies was 0.8 eV off."}}, "run_times": {"this_property": ["Our DFT code, r²SCAN single point (19 atoms, 54 k-points): 12 s on 4 vCPUs (Intel Xeon 6975P-C).", "Our DFT code, HSE06 single point with band energies (19 atoms, 54 k-points, bands at 6 k-points): 1.7 min on 16 vCPUs (AMD EPYC).", "Our DFT code, r²SCAN single point with band energies (19 atoms, 100 k-points, bands at 4 k-points): 14 s on 4 vCPUs (Intel Xeon Platinum 8488C).", "Our DFT code, r²SCAN DFPT Γ-point phonons, permittivity and Born charges with their ground state (19 atoms, 81 k-points, further k-points of its own for the field's response): 41 s on 16 vCPUs (AMD EPYC).", "pydefect, finite-size charge corrections, 13 runs: 2 to 4 s each on 4 vCPUs, summing to 33 s.", "Its runs, timed or not, include those on the perfect crystal, and any on an element, but not those behind its hull of competing phases."]}}